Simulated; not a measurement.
{"formula": "Mg2CdTeSe2", "space_group": "Cmc2_1", "property": "relaxed structure and formation energy", "method": {"name": "r²SCAN+rVV10", "program": "dft", "known_error": "On compounds with a large volume per atom in our tests, it missed measured formation enthalpies by 0.06 eV per atom and volumes by 1.7% on average. Its competing phases and elements may have used any of our builds. Put on one zero, their energies agreed within 0.13 meV per atom in nine of ten, but about one magnetic run in fifty ended in another state."}, "notes": ["A learned potential took the relaxation's first steps, and DFT finished it. No distortion of lower symmetry was looked for, except any that an order of spins or orbitals brings, so the crystal may be unstable against one.", "The values with spin–orbit coupling rest on a further run, with no atom moved. All the others leave it out.", "The hull is built from a list of measured and predicted phases of these elements, in the same method. Most of those were relaxed by a learned potential and then loosely by DFT, which in a few left the potential's cell as it was.", "Our list of phases has no other structure of this formula, so none was compared.", "The gap in r²SCAN+rVV10 is typically 20 to 30% too narrow, by our tests.", "With spin–orbit coupling a gap in r²SCAN+rVV10 is usually too narrow, so it needn't be nearer the real one than the gap without."], "structure": {"cell": {"a": 13.077, "b": 7.498, "c": 7.064}, "sites": [["Mg", "8b", 0.1778, 0.156, 0], ["Cd", "4a", 0, 0.3163, 0.4743], ["Te", "4a", 0, 0.3206, 0.8734], ["Se", "8b", 0.1733, 0.1613, 0.3641]], "relaxed_in": "r²SCAN+rVV10", "before_relaxation": {"source": "a calculated one from the Alexandria database", "space_group": "Cmc2_1", "cell": {"a": 13.224, "b": 7.603, "c": 7.157}, "sites": [["Mg", "8b", 0.1775, 0.1563, 0], ["Cd", "4a", 0, 0.3171, 0.4769], ["Te", "4a", 0, 0.3208, 0.8746], ["Se", "8b", 0.1734, 0.1608, 0.3643]]}}, "values": {"formation_energy_eV_per_atom": -1.097, "energy_above_hull_meV_per_atom": 57, "cohesive_energy_eV_per_atom": 3.24, "band_gap_eV": 2.45, "gap_is_direct": true, "least_direct_gap_eV": 2.45, "density_g_per_cm3": 4.28, "volume_Å3_per_atom": 28.86, "magnetic_order": "none", "formation_energy_with_spin_orbit_eV_per_atom": -1.093, "band_gap_with_spin_orbit_eV": 2.29, "least_direct_gap_with_spin_orbit_eV": 2.29, "dimensions_of_bonding": 3, "is_polar": true, "nearest_neighbours_Å": {"Mg–Se": 2.57, "Cd–Se": 2.66, "Mg–Te": 2.78}, "neighbours": {"Mg": "3 Se at 2.57 Å and 1 Te at 2.78 Å [MgSe₃Te tetrahedron, angles 106 to 113°]", "Cd": "2 Se at 2.66 Å and 2 Te at 2.81 and 2.82 Å [CdSe₂Te₂ tetrahedron, angles 104 to 117°]", "Te": "2 Mg at 2.78 Å and 2 Cd at 2.81 and 2.82 Å", "Se": "3 Mg at 2.57 Å and 1 Cd at 2.66 Å"}, "lowest_mixture_of_other_formulas": [{"formula": "MgSe", "space_group": "Fm-3m", "share_of_atoms": 0.667, "formation_energy_eV_per_atom": -1.473, "structure_is_from": "the Materials Project"}, {"formula": "CdTe", "space_group": "F-43m", "share_of_atoms": 0.333, "formation_energy_eV_per_atom": -0.517, "structure_is_from": "the Materials Project"}], "energy_above_that_mixture_meV_per_atom": 57}, "notes_on_the_results": {"notes": ["Through its 1 Te and 3 Se, Mg shares corners with 7 Mg (Mg–Se/Te–Mg 110 to 114°) and 5 Cd. Through its 2 Te and 2 Se, Cd shares corners with 10 Mg and 2 Cd (Cd–Te–Cd 105°).", "The formation energy is relative to hcp Mg, hcp Cd, trigonal Te and trigonal Se.", "No moments survive from a start with parallel spins.", "The band gap is direct, at Γ."]}, "run_times": {"relaxation_and_ground_state": ["The learned potential PET-MAD, first guess at the structure, which DFT may not use (12 atoms): 12 s on 4 vCPUs (Intel Xeon).", "r²SCAN+rVV10 single point, 2 runs (12 atoms): 10 s (36 k-points, spin-polarised) and 10 s (120 k-points) on 16 vCPUs (AMD EPYC).", "r²SCAN+rVV10 single point (12 atoms, 16 k-points): 10 s on 4 vCPUs (Intel Xeon 6975P-C).", "r²SCAN+rVV10 relaxation (12 atoms, 36 k-points, 5 steps): 40 s on 4 vCPUs (Intel Xeon 6975P-C).", "r²SCAN+rVV10 single point with band energies (12 atoms, 36 k-points, bands at 51 k-points): 42 s on 4 vCPUs (Intel Xeon 6975P-C).", "r²SCAN+rVV10 single point with band energies (12 atoms, 36 k-points, bands at 4 k-points): 5 s on 16 vCPUs (AMD EPYC).", "r²SCAN+rVV10+SOC single point with band energies (12 atoms, 16 k-points, bands at 9 k-points): 39 s on 4 vCPUs (AMD EPYC 9R45).", "r²SCAN+rVV10+SOC single point with band energies (12 atoms, 16 k-points, with a search for the band edges over many further k-points): 18 s on 16 vCPUs (AMD EPYC).", "Together these used 21 vCPU-minutes."]}}